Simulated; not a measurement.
{"formula": "C2H6KO10P2V2", "space_group": "P-1", "property": "orbital make-up of the electronic states", "method": {"name": "r²SCAN+U+rVV10 (U = 1 eV on V), with Löwdin's projections of the states", "program": "our DFT code", "known_error": "In our tests on eleven compounds of Cr to Ni, VASP's U, which acts on other orbitals than our DFT code's, gave the d states 1 to 9 points more of the valence edge, in one made the lowest empty state another band's, and moved the d states' centre up by up to 0.4 eV and the anion's p down by up to 0.6 in the five where those were compared, while another choice of orbitals often changes a share by 10 to 60% of itself."}, "notes": ["Our DFT code projects the states on free atoms' orbitals, made orthogonal by Löwdin's method, and our own script averages over energy, so counts and shares are approximate.", "A shell's centre is the mean energy of the middle 80% of its filled states, over all its element's atoms, and its marks are the means around their 10% and 90% points. Its count includes its share of the bonds, so a formally empty shell has one too.", "Energies are from the valence-band top, and states are counted down to −12 eV, or −17 for K 3p. A shell may have gaps between its marks, so its centre is a mean and needn't be a level. Weight in a distant band can pull a mark far out, and the centre too.", "The U lowers the filled states of the shell that it acts on and raises the empty ones, so these figures depend on its size.", "The shares of the highest filled and the lowest empty state are means over any states that are degenerate with them. Those within 0.3 eV can differ, since a flatter band nearby can outweigh that state.", "The rest of the states lies in shells that aren't named, such as most elements' outer s, or in no orbital, as between the atoms. Most metals' empty p shells aren't projected on, so their neighbours' counts and shares take in part of that weight.", "The remaining notes are on the crystal's structure and ground state.", "r²SCAN+U+rVV10 can choose the wrong magnetic order, or give one to a crystal that really has none.", "A U can give moments to a compound with one d electron that really has none, as it does the metal SrVO₃, and VO₂, whose ions really pair."], "caution": "Some of these results are doubtful; see the notes after them.", "values": {"filled_shells": {"K 3p": {"electrons_per_atom": 6.0, "centre_eV": -12.35, "lower_mark_eV": -12.4, "upper_mark_eV": -12.3}, "V 3d": {"electrons_per_atom": 2.9, "centre_eV": -3.9, "lower_mark_eV": -6.5, "upper_mark_eV": -0.8}, "H 1s": {"electrons_per_atom": 0.6, "centre_eV": -6.37, "lower_mark_eV": -10.6, "upper_mark_eV": -3.5}, "C 2p": {"electrons_per_atom": 3.4, "centre_eV": -5.27, "lower_mark_eV": -8.5, "upper_mark_eV": -2.5}, "P 3p": {"electrons_per_atom": 1.2, "centre_eV": -6.37, "lower_mark_eV": -9.2, "upper_mark_eV": -3.7}, "O 2p": {"electrons_per_atom": 4.9, "centre_eV": -3.95, "lower_mark_eV": -7.5, "upper_mark_eV": -2.0}}, "shares_within_0.3_eV_of_the_valence_band_top_percent": {"V 3d": 75, "O 2p": 21, "P 3p": 1, "C 2p": 1, "the rest": 2}, "shares_within_0.3_eV_of_the_conduction_band_bottom_percent": {"V 3d": 74, "O 2p": 21, "H 1s": 1, "P 3p": 1, "the rest": 4}, "shares_of_the_highest_filled_state_percent": {"V 3d": 71, "O 2p": 26, "P 3p": 1, "the rest": 2}, "shares_of_the_lowest_empty_state_percent": {"V 3d": 75, "O 2p": 19, "H 1s": 1, "P 3p": 1, "the rest": 5}, "other_spins_edge_below_the_valence_band_top_eV": 1.58, "other_spins_edge_above_the_conduction_band_bottom_eV": 0.1, "top_and_bottom_have_opposite_spins": false}, "structure": {"cell": {"a": 7.287, "b": 7.936, "c": 9.932, "alpha": 73.68, "beta": 69.79, "gamma": 79.89}, "sites": [["K", "2i", 0.1742, 0.1834, 0.3634], ["V", "2i", 0.1966, 0.7325, 0.2491], ["V", "2i", 0.2468, 0.9853, 0.7315], ["H", "2i", 0.1345, 0.5201, 0.8389], ["H", "2i", 0.2171, 0.4497, 0.9939], ["H", "2i", 0.2765, 0.4951, 0.5739], ["H", "2i", 0.4434, 0.5264, 0.6576], ["H", "2i", 0.4326, 0.1635, 0.9144], ["H", "2i", 0.4538, 0.824, 0.9709], ["C", "2i", 0.0923, 0.4522, 0.956], ["C", "2i", 0.4165, 0.5465, 0.5522], ["P", "2i", 0.0454, 0.2323, 0.9704], ["P", "2i", 0.3976, 0.7797, 0.4769], ["O", "2i", 0.0191, 0.177, 0.6641], ["O", "2i", 0.0009, 0.8681, 0.8678], ["O", "2i", 0.1386, 0.7445, 0.0767], ["O", "2i", 0.204, 0.5251, 0.3251], ["O", "2i", 0.2226, 0.147, 0.8678], ["O", "2i", 0.2263, 0.8647, 0.5856], ["O", "2i", 0.3491, 0.8195, 0.3311], ["O", "2i", 0.4045, 0.1542, 0.5559], ["O", "2i", 0.4177, 0.8552, 0.7858], ["O", "2i", 0.4569, 0.7946, 0.0726]], "relaxed_in": "r²SCAN+U+rVV10 (U = 1 eV on V)", "starting_structure": "a measured one from the Crystallography Open Database"}, "ground_state": {"method": "r²SCAN+U+rVV10", "program": "our DFT code", "energy_above_hull_meV_per_atom": 135, "magnetic_order": "ferromagnetic", "kind_of_order_is_decided_in_this_method": false}, "notes_on_the_results": {"notes": ["What a shell has below the lowest energy that is counted, as in the 2s bands of N, O and F, is left out, so its count can be short. That limit may run through a band here, so the marks and centres of H 1s may depend on it.", "The highest energy at which K 3p holds most of the states is −12.24 eV, and the next band begins 0.20 eV above that.", "The remaining notes are on the crystal's structure and ground state.", "The magnetic order is undecided, since the lowest states are too close to rank with confidence.", "The gap depends on the order: in r²SCAN+U+rVV10 and on the same k-points, another state, with opposed spins and no net moment, has a gap that is 0.12 eV wider.", "The electrons with a U may settle in several states, and this is the lowest that a search found in this cell."]}, "run_times": {"this_property": ["Our DFT code, r²SCAN+U+rVV10 single point with density of states (46 atoms, 48 k-points, 384-point k-mesh for the density of states, spin-polarised): 5.5 min on 16 vCPUs (AMD EPYC)."]}}